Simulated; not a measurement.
{"formula": "AlCrNbO6", "space_group": "P4_2nm", "property": "electric field gradients and quadrupole couplings", "method": {"name": "r²SCAN+U (U = 1 eV on Cr)", "program": "dft", "known_error": "In our tests on 74 crystals, none a known magnet or with a U, 83 quadrupole couplings lay typically 10% from the measured ones, but small ones can be far off, and in four salts with nearly degenerate d orbitals Fe's Mössbauer splittings were mostly 1.6 to 3 times too large."}, "notes": ["The gradients are for atoms at rest. Vzz is the tensor's principal value of largest size. A coupling is the size of eQVzz/h, for the isotope's tabulated quadrupole moment Q (Stone, IAEA, INDC(NDS)-0833, 2021). A site's number counts its element's sites in the structure's order.", "The gradients are those of the magnetic state, whose order, uneven filling of the orbitals or slight distortion can give a site a gradient or an asymmetry that the structure's symmetry forbids. Where it makes a site's atoms differ, the largest is given. An NQR line leaves out the hyperfine field of that order, which would split it.", "The remaining notes are on the crystal's structure and ground state.", "r²SCAN+U can choose the wrong magnetic order, or give one to a crystal that really has none."], "caution": "Some of these results are doubtful; see the notes after them.", "values": {"sites": {"Al": {"Vzz_1e21_V_per_m2": 0.39, "asymmetry": 0.41, "Vzz_axis": "at right angles to c", "isotope": "27Al", "quadrupole_coupling_size_MHz": 1.37, "highest_NQR_line_MHz": 0.398}, "Cr": {"Vzz_1e21_V_per_m2": -8.53, "asymmetry": 0.27, "isotope": "53Cr", "quadrupole_coupling_size_MHz": 30.9, "highest_NQR_line_MHz": 15.7}, "Nb": {"Vzz_1e21_V_per_m2": 5.77, "asymmetry": 0.05, "isotope": "93Nb", "quadrupole_coupling_size_MHz": 44.6, "highest_NQR_line_MHz": 7.44}, "O1": {"Vzz_1e21_V_per_m2": 3.7, "asymmetry": 0.86, "isotope": "17O", "quadrupole_coupling_size_MHz": 2.29, "highest_NQR_line_MHz": 0.62}, "O2": {"Vzz_1e21_V_per_m2": 4.52, "asymmetry": 0.15, "isotope": "17O", "quadrupole_coupling_size_MHz": 2.8, "highest_NQR_line_MHz": 0.835}, "O3": {"Vzz_1e21_V_per_m2": 5.05, "asymmetry": 0.5, "isotope": "17O", "quadrupole_coupling_size_MHz": 3.13, "highest_NQR_line_MHz": 0.898}}}, "structure": {"cell": {"a": 4.517, "c": 8.835}, "sites": [["Al", "2a", 0, 0, 0], ["Cr", "2a", 0, 0, 0.3311], ["Nb", "2a", 0, 0, 0.6613], ["O", "4c", 0.1901, 0.1901, 0.1656], ["O", "4c", 0.2021, 0.2021, 0.8377], ["O", "4c", 0.2031, 0.2031, 0.4977]], "relaxed_in": "r²SCAN+U (U = 1 eV on Cr)", "starting_structure": "a calculated one from the Alexandria database"}, "ground_state": {"method": "r²SCAN+U", "program": "dft", "energy_above_hull_meV_per_atom": 71, "magnetic_order": "ferromagnetic"}, "notes_on_the_results": {"notes": ["By Löwdin's projections, Al's p orbital along the axis of Vzz holds 0.42 electrons, and the two across it 0.44 each on average. These counts move charge from anions to cations, so they compare only between sites with like neighbours, and to about 0.03 electron. In our tests an imbalance of under 0.2 electron followed the gradient poorly.", "Where the asymmetry is near 1, Vzz's sign and axis say little.", "The remaining notes are on the crystal's structure and ground state.", "The electrons with a U may settle in several states, and this is the lowest that a search found in this cell.", "In our tests on oxides of tetravalent or pentavalent Cr, so narrow a gap in r²SCAN with a U was typically a quarter of HSE06's. So it may be several times too narrow, though the only one that we could set against measurement was too wide."]}, "run_times": {"this_property": ["r²SCAN+U single point with electric field gradients (18 atoms, 256 k-points, spin-polarised): 21 s on 16 vCPUs (AMD EPYC).", "r²SCAN+U single point (18 atoms, 256 k-points, spin-polarised): 22 s on 16 vCPUs (AMD EPYC).", "Together these used 11 vCPU-minutes."]}}